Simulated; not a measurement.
{"formula": "Cs3Ge2H4", "space_group": "C2/c", "property": "relaxed structure and formation energy", "method": {"name": "r²SCAN+rVV10", "program": "dft"}, "notes": ["The formation energy leaves out zero-point energy, which matters with so much hydrogen.", "A label such as Cs1 counts that element's sites, in the structure's order.", "The formation energy is relative to bcc Cs, diamond Ge and H₂ molecules.", "Our list of phases has no other structure of this formula, so none was compared.", "r²SCAN+rVV10 can choose the wrong magnetic order, or give one to a crystal that really has none."], "structure": {"cell": {"a": 13.236, "b": 9.542, "c": 9.732, "beta": 106.18}, "sites": [["Cs", "4e", 0, 0.0849, 0.25], ["Cs", "8f", 0.1631, 0.4446, 0.6737], ["Ge", "8f", 0.1578, 0.1969, 0.9819], ["H", "8f", 0.0967, 0.3424, 0.9306], ["H", "8f", 0.1474, 0.1555, 0.8184]], "relaxed_in": "r²SCAN+rVV10", "before_relaxation": {"source": "a calculated one from the Alexandria database", "space_group": "C2/c", "cell": {"a": 14.063, "b": 9.6, "c": 9.571, "beta": 101.71}, "sites": [["Cs", "4e", 0, 0.0639, 0.25], ["Cs", "8f", 0.1626, 0.4398, 0.669], ["Ge", "8f", 0.1671, 0.1846, 0.987], ["H", "8f", 0.1017, 0.3231, 0.9392], ["H", "8f", 0.1649, 0.1465, 0.82]]}}, "values": {"formation_energy_eV_per_atom": -0.186, "energy_above_hull_meV_per_atom": 81, "cohesive_energy_eV_per_atom": 2.39, "band_gap_eV": 0.14, "gap_is_direct": false, "least_direct_gap_eV": 0.27, "density_g_per_cm3": 3.08, "volume_Å3_per_atom": 32.79, "magnetic_order": "antiferromagnetic", "kind_of_order_is_decided_in_this_method": true, "net_moment_μB_per_formula_unit": 0.0, "dimensions_of_bonding": 3, "is_polar": false, "nearest_neighbours_Å": {"Ge–H": 1.61, "Cs–H": 2.96}, "neighbours": {"Cs1": "2 H at 2.96 Å (79° apart)", "Cs2": "5 H at 3.03 to 3.44 Å", "Ge": "2 H at 1.61 Å (90° apart) and 1 Ge at 2.58 Å", "H1": "1 Ge at 1.61 Å and 3 Cs (1 at 3.03, 1 at 3.06 and 1 at 3.44 Å)", "H2": "1 Ge at 1.61 Å and 3 Cs (1 at 2.96, 1 at 3.13 and 1 at 3.20 Å)"}, "shortest_distances_of_other_pairs_Å": {"Cs–Ge": 3.75}, "lowest_mixture_of_other_formulas": [{"formula": "CsGeH3", "space_group": "Pnma", "share_of_atoms": 0.556, "formation_energy_eV_per_atom": -0.223, "structure_is_by_analogy": true}, {"formula": "CsGe", "space_group": "P-43n", "share_of_atoms": 0.222, "formation_energy_eV_per_atom": -0.342, "structure_is_from": "the Materials Project"}, {"formula": "CsH", "space_group": "Pm-3m", "share_of_atoms": 0.222, "formation_energy_eV_per_atom": -0.3, "structure_is_from": "the Materials Project"}], "energy_above_that_mixture_meV_per_atom": 81}, "notes_on_the_results": {"notes": ["DFT reaches this structure both by itself and after a learned potential has taken the relaxation's first steps. No distortion of lower symmetry was looked for, except any that an order of spins or orbitals brings, so the crystal may be unstable against one.", "The hull is built from a list of measured and predicted phases of these elements, in the same method. Most of those were relaxed by a learned potential and then loosely by DFT, which in a few left the potential's cell as it was. Unlike the crystal, the competing phases and elements weren't searched for opposed orders of spins that no one atom holds, which could lower some of them.", "The CsH in the mixture lies 7 meV per atom below a measured form, which is in space group Fm-3m (COD 9008622).", "Each spin is spread over several atoms or lies between them. The spin density's absolute value adds up to 0.68 μB per formula unit, and the moments within atomic spheres, without their signs, to 0.03. The state that counts as parallel spins has a net moment of 0.78 μB per formula unit.", "The band gap is indirect, from a point near k = (0.2, 0.57, 0.43) to the zone-boundary point k = (0.5, 0.5, 0). At their nearest, the two edges' k-points lie 0.29 Å⁻¹ apart. The least direct gap lies at a point near k = (0.22, 0.57, 0.35). Here k is in the reciprocal axes of the conventional cell."], "on_the_method": {"known_error": "On compounds with a large volume per atom in our tests, it missed measured formation enthalpies by 0.06 eV per atom and volumes by 1.7% on average. Its competing phases and elements may have used any of our builds. Put on one zero, their energies agreed within 0.13 meV per atom in nine of ten, but about one magnetic run in fifty ended in another state."}}, "run_times": {"relaxation_and_ground_state": ["The learned potential PET-MAD, first guess at the structure, which DFT may not use (18 atoms): 18 s on 4 vCPUs (AMD EPYC).", "r²SCAN+rVV10 single point, 14 runs (18 atoms): from 9 s (18 k-points, spin-polarised) to 62 s (60 k-points, spin-polarised, light settings) on 16 vCPUs (Intel Xeon), summing to 6.3 min.", "r²SCAN+rVV10 relaxation, 4 runs (18 atoms): from 16 s (30 k-points, spin-polarised, 2 steps) to 45 s (75 k-points, spin-polarised, 9 steps) on 16 vCPUs, summing to 2.1 min.", "r²SCAN+rVV10 single point, 20 runs (spin-polarised): from 20 s (18 atoms, 30 k-points, light settings) to 2.7 min (36 atoms, 18 k-points, light settings) on 4 vCPUs (Intel Xeon), summing to 24 min.", "r²SCAN+rVV10 single point, 2 runs (18 atoms, 180 k-points, spin-polarised): 2.9 to 3.4 min each on 16 vCPUs (Intel Xeon).", "r²SCAN+rVV10 single point with band energies, 4 runs (18 atoms, 180 k-points, spin-polarised): from 68 s (bands at 30 k-points) to 2.9 min (bands at 132 k-points) on 16 vCPUs (Intel Xeon), summing to 6.8 min.", "Together these used 7.4 vCPU-hours."]}}